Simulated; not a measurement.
{"material": "amorphous Sb₂₉Ge₂₁In₁₀Se₄₀", "nominal_atomic_percent": {"Ge": 21.0, "In": 10.0, "Sb": 29.0, "Se": 40.0}, "how_its_cells_were_made": "A learned potential (a NEP) cooled 6 melts of about 100 atoms (starting temperature 1200 K) at 0.7 K/ps, under 0.3 GPa, and another, PET-MAD, annealed them. VASP, in r²SCAN+rVV10 without spin, then relaxed each glass's atoms and volume at 0 K. The melts were cooled under a load, which was chosen to bring six trial glasses near their measured densities. So fast a quench leaves more disorder than a real glass has, and the composition may really crystallise or unmix.", "cells": 6, "density": {"method": "The volume that VASP's r²SCAN+rVV10 gave after the learned potential's quench.", "known_error": "It was about 4% under the measured density in 32 chalcogenide glasses and films.", "g_per_cm3": 5.44}, "thermal_conductivity": {"method": "Calculated by the harmonic theory of Allen and Feldman, in r²SCAN+rVV10 without spin, by our plane-wave PAW DFT code. That relaxed each cell's atoms again at its volume, to 0.003 eV/Å, and found its force constants by perturbation theory, at 300 eV and Γ. They were interpolated to 4×4×4 wavevectors, with the long-ranged forces of the Born charges. Those forces are left out in cells 1, 3, 4, 5 and 6, and the levels there are smeared by 0.05 eV. A mode's diffusivity sums its couplings to the others by the heat flux, and we gave that sum's delta function a Gaussian's standard deviation of 0.36 to 0.39 meV, which is four spacings of the lower half of the modes. The modes have Bose–Einstein statistics, and the structure is frozen at every temperature. Anharmonicity, the long free paths of sound waves, any electrons' heat and a film's interfaces are left out.", "known_error": "It usually reads low, and it failed its check on changes. For about 35 chalcogenide glasses and films at room temperature, it gave a median of about 0.75 of the measured value, and 0.6 to 1.15 for eight in ten. Most bulk selenides read about 0.7, as did Ge₂Sb₂Te₅, the best-measured film, while one laboratory's films and two Te-rich glasses mostly read high. It followed the changes among bulk Ge–Ga–Se glasses, but among like tellurides it did worse than assuming none. Other temperatures are unchecked, and many such glasses soften or crystallise below 600 K.", "numerical_tests": "In tests on about ten chalcogenide cells, another k-point moved the value at 300 K by up to 4%, and the recommended 500 eV by about 1% at most. Leaving out the Born charges' forces lowered it by 2 to 6%. VASP's force constants, with our own sum, gave 7% more in one cell. Twice the atoms moved GeSe₂'s by −1 ± 3%.", "cautions": ["Some of these results are doubtful; see the notes after them."], "at_300_k_w_per_m_k": 0.177, "its_standard_error_over_the_cells": 0.003, "by_cell_at_300_k_w_per_m_k": {"1": 0.17, "2": 0.169, "3": 0.187, "4": 0.186, "5": 0.172, "6": 0.175}, "thermal_diffusivity_at_300_k_mm2_per_s": 0.126, "by_temperature_w_per_m_k": {"100 K": 0.161, "150 K": 0.17, "200 K": 0.174, "250 K": 0.176, "300 K": 0.177, "400 K": 0.177, "500 K": 0.178, "600 K": 0.178}, "notes_on_the_results": {"cautions": ["In cell 1, some interpolated modes away from Γ are imaginary, and are left out.", "Cell 1: Its response to a field was very uneven, or off by over 10% by the program's estimate, so it was run again without the field.", "Cell 5: Its response to a field was very uneven, or off by over 10% by the program's estimate, so it was run again without the field."]}}, "minimum_thermal_conductivity": {"method": "Cahill and Pohl's formula, for comparison, with the speeds of sound from Voigt's averages of VASP's r²SCAN+rVV10 elastic constants. For those a learned potential proposed how the ions follow a strain.", "known_error": "It reads high. For about 35 chalcogenides, the value at 300 K was a median 1.3 times the measured one, and 1.1 to 2.1 for eight in ten. Such cells' Young's moduli average about 14% under the measured ones, so the speeds are probably a little low.", "longitudinal_and_transverse_speeds_km_per_s": [2.73, 1.49], "at_300_k_w_per_m_k": 0.33, "at_high_temperature_w_per_m_k": 0.34}, "thermodynamics": {"method": "Our harmonic sums over the same r²SCAN+rVV10 modes of our DFT code, at constant volume.", "known_error": "They weren't checked against measurements. They leave out anharmonicity, expansion, the glass transition and the configurational entropy.", "heat_capacity_j_per_g_k": {"100 K": 0.2, "150 K": 0.231, "200 K": 0.245, "250 K": 0.252, "300 K": 0.256, "400 K": 0.261, "500 K": 0.263, "600 K": 0.264}, "vibrational_entropy_at_300_k_j_per_k_and_mole_of_atoms": 43.3, "zero_point_energy_mev_per_atom": 23.1}, "vibrations": {"method": "Our sums over the same harmonic r²SCAN+rVV10 modes and Allen–Feldman diffusivities of our DFT code, with the cells pooled. A participation ratio is 1 where all atoms share a mode's energy equally.", "known_error": "They weren't checked against measurements. In four cells of various glasses, VASP's wavenumbers agreed within about 5 cm⁻¹ (root mean square). So small a cell describes the lowest band poorly, and overstates a localised mode's participation ratio.", "columns": ["per cent of the modes", "their mean diffusivity in mm²/s", "per cent of the conductivity at 300 K", "their mean participation ratio at Γ", "per cent of the infrared intensity at Γ, by the Born charges of cell 2"], "by_wavenumber_per_cm": {"0 to 20": [1.7, 0.613, 8.6, 0.32, 0.0], "20 to 40": [8.3, 0.317, 21.6, 0.43, 3.5], "40 to 60": [12.5, 0.23, 23.6, 0.47, 5.6], "60 to 80": [12.4, 0.178, 17.9, 0.47, 6.6], "80 to 100": [10.4, 0.127, 10.7, 0.42, 7.9], "100 to 120": [6.9, 0.083, 4.6, 0.3, 10.7], "120 to 140": [6.9, 0.064, 3.5, 0.24, 7.5], "140 to 160": [8.5, 0.047, 3.2, 0.23, 8.3], "160 to 180": [8.6, 0.041, 2.8, 0.21, 12.9], "180 to 200": [6.4, 0.037, 1.8, 0.18, 11.5], "200 to 220": [6.1, 0.022, 1.0, 0.12, 8.2], "220 to 240": [4.1, 0.012, 0.4, 0.07, 7.5], "240 to 260": [3.2, 0.007, 0.2, 0.06, 3.7], "260 to 280": [2.8, 0.007, 0.1, 0.04, 3.4], "280 to 300": [1.2, 0.003, 0.0, 0.03, 2.7], "300 to 320": [0.1, 0.0, 0.0, 0.03, 0.0]}}, "run_times": ["r²SCAN+rVV10 relaxation, perturbation theory with a field and Allen–Feldman sums in our DFT code, 3 runs (98 to 102 atoms): 1,016 to 1,164 s each on 16 vCPUs (AMD EPYC).", "r²SCAN+rVV10 relaxation, perturbation theory and Allen–Feldman sums in our DFT code, 5 runs (98 to 102 atoms): 793 to 1,085 s each on 16 vCPUs (AMD EPYC)."]}